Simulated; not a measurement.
{"formula": "AgGaTe2", "space_group": "P-4m2", "property": "Pockels effect", "method": {"name": "r²SCAN perturbation theory for χ⁽²⁾, the Raman tensors and the Born charges, and r²SCAN+rVV10 finite displacements for the vibrations at Γ, in a clamped cell at 0 K and at low optical frequency", "program": "The DFT code, with our own scripts for combining those by Veithen, Gonze and Ghosez's formula", "known_error": "The error of these figures isn't known, since our tests against measurement counted no such run."}, "notes": ["The remaining notes are on the crystal's structure and ground state.", "r²SCAN+rVV10 puts Cu's and Ag's filled d levels too high, so such a compound's gap is typically 0.6 to 1.1 eV too narrow, and can close."], "caution": "Some of these results are doubtful; see the notes after them.", "values": {"largest_r_pm_per_V": null, "largest_n3r_pm_per_V": null, "largest_n3r_over_the_permittivity_along_the_field_pm_per_V": null}, "structure": {"cell": {"a": 4.306, "c": 6.51}, "sites": [["Ag", "1a", 0, 0, 0], ["Ga", "1c", 0.5, 0.5, 0.5], ["Te", "2g", 0, 0.5, 0.262]], "relaxed_in": "r²SCAN+rVV10", "starting_structure": "a calculated one from the Materials Project"}, "ground_state": {"method": "r²SCAN+rVV10", "program": "dft", "energy_above_hull_meV_per_atom": 32, "magnetic_order": "none"}, "notes_on_the_results": {"notes": ["This run failed a check, so its figures are only in these notes, as calculated, and aren't given as values. In r²SCAN+rVV10 the gap is only 0.09 eV, under our limit of 0.3 eV, below which a response of third order may be far off. In r²SCAN+rVV10 the least direct gap is only 0.09 eV, under our limit of 0.7 eV, below which a response of third order depends strongly on the gap, and may not be converged. In r²SCAN+rVV10 the gap is only 0.09 eV, under our limit of 0.1 eV, below which the response to a field may not be converged.", "The electrons' response keeps r²SCAN's own gap, which is about 0.1 eV on its k-mesh, though a mesh can miss the band edges. The cell is clamped, as above its acoustic resonances, so the part that a piezoelectric strain adds is left out.", "r in pm/V, with its electrons' and its ions' parts in brackets, and x, y and z along a, b and c: r₁₃ = +6.44 (+4.07, +2.37), r₅₁ = +4.95 (+4.64, +0.31), and symmetry gives the rest.", "The largest coefficient for any polarisation of the light and direction of the field is 6.52 pm/V, for light polarised at θ = 69° from z and φ = 0° from x, and a field at θ = 31° from z and φ = 0° from x. The clamped permittivity along that field is 13.5.", "Of that coefficient, taken as positive, the electrons give +4.65 pm/V and the ions +1.87. The ions' largest parts come from the vibrations at 224 cm⁻¹ (+1.02 pm/V, with its kinetic energy 78% on Ga and 22% on Te), 122 cm⁻¹ (+0.74 pm/V, with 75% on Ag and 19% on Te) and 181 cm⁻¹ (−0.70 pm/V, with 62% on Ga and 38% on Te).", "The electrons' refractive index n at low frequency is 3.599 for light polarised across c and 3.369 along it. A field E changes the refractive index n by −n³rE/2.", "The product n³r reaches 300 pm/V, for light polarised along a and a field along c. There n is 3.599 and r is 6.44 pm/V, of which the electrons give +4.07 pm/V and the ions +2.37. The ions' largest parts come from the vibrations at 224 cm⁻¹ (+1.38 pm/V, with its kinetic energy 78% on Ga and 22% on Te) and 122 cm⁻¹ (+1.00 pm/V, with 75% on Ag and 19% on Te).", "The ratio of n³r to the clamped permittivity along the field reaches 23.9 pm/V, for about the same light and field as n³r. That permittivity is 12.6.", "Spin–orbit coupling, which this response leaves out, closes the crystal's calculated gap, and if it closes the real one these values don't hold.", "The remaining notes are on the crystal's structure and ground state.", "The crystal lies 32 meV per atom above another structure of this formula, a measured one (COD 1509354) in space group I-42d."]}, "run_times": {"this_property": ["r²SCAN DFPT Raman tensors and χ⁽²⁾ with their ground state (4 atoms, 144 k-points, 5,324-point k-mesh for the density and further k-points of its own for the field's response): 8.2 min on 16 vCPUs (AMD EPYC).", "r²SCAN+rVV10 finite-difference Γ-point phonons with their ground state (4 atoms, 288 k-points): 21 s on 16 vCPUs (AMD EPYC).", "r²SCAN DFPT permittivity and Born charges with their ground state (4 atoms, 288 k-points, 3,179-point k-mesh for the density and further k-points of its own for the field's response): 89 s on 4 vCPUs (AMD EPYC).", "Together these used 2.4 vCPU-hours."]}}